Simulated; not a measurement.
{"formula": "FeRh4In3", "space_group": "P4/mmm", "property": "altermagnetism and spin splitting", "method": {"name": "r²SCAN", "program": "dft", "known_error": "Its classing of a given order agreed with a second analysis for all 137 antiferromagnets in our tests, so it is as sure as the calculated order and structure."}, "notes": ["These values belong to the calculated collinear order, which may well not be the real one, and another order would have others.", "The remaining notes are on the crystal's structure and ground state.", "r²SCAN puts the magnetic metals Cr, Fe and Co too low in energy beside many of their compounds, so one that has been made can seem unstable, most of all where that element is among its competing phases.", "r²SCAN can give a metal moments that are too large, or that the real one lacks, and can choose the wrong order."], "caution": "The crystal's structure or ground state is in some doubt; see the notes after the results.", "structure": {"cell": {"a": 3.097, "c": 13.084}, "sites": [["Fe", "1a", 0, 0, 0], ["Rh", "2h", 0.5, 0.5, 0.1086], ["Rh", "2h", 0.5, 0.5, 0.3694], ["In", "1b", 0, 0, 0.5], ["In", "2g", 0, 0, 0.2405]], "relaxed_in": "r²SCAN", "starting_structure": "a calculated one from the Alexandria database"}, "values": {"is_altermagnet": false, "largest_spin_moment_within_a_sphere_μB": 3.47}, "ground_state": {"method": "r²SCAN", "program": "dft", "energy_above_hull_meV_per_atom": 7, "magnetic_order": "antiferromagnetic", "kind_of_order_is_decided_in_this_method": false}, "notes_on_the_results": {"notes": ["In the calculated order, spins are parallel out to 12.77 Å, and opposed in all of the Fe–Fe pairs at 13.08 Å and in none at 13.14 Å. The real crystal's pattern can be another.", "It isn't an altermagnet, since a translation takes one spin's atoms to the other's, which makes the two spins' bands the same at every k-point. None of the orders that were searched is one.", "The remaining notes are on the crystal's structure and ground state.", "The magnetic order is undecided, since the lowest states are too close to rank with confidence."]}}